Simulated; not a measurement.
{"formula": "FeSi", "space_group": "Pm-3m", "property": "lattice thermal conductivity", "of": {"temperature_K": 600}, "method": {"name": "the phonons' Boltzmann equation with three-phonon, four-phonon and isotope scattering but none by electrons, and wave-like tunnelling between branches, on forces from r²SCAN", "program": "The DFT code, phono3py 4.13 and FourPhonon 1.3, with our own scripts for the force constants", "known_error": "In our test on six metals, against the lattice's part in published calculations that have the electrons' scattering, three came within 15% and three were about 2 to 4 times too high, and four carbides and nitrides that we checked for their high values were 4 to 9 times too high."}, "notes": ["The conductivity is a mean over directions, for the perfect lattice as it is at 0 K, whether or not that survives to this temperature.", "The force constants were fitted to the forces in 72 randomly displaced supercells, without the long-range forces of Born charges, which need a gap.", "In r²SCAN the crystal has no gap, or one of under 0.1 eV. Heat that electrons carry, which is most of a good metal's, is left out, and so is their scattering of phonons. In our test, InAs, InSb and black phosphorus, whose calculated gaps are under 0.1 eV, came within 13% of their measured conductivities. Cu, TiC and θ-TaN came within 15% of the lattice's part in published calculations that have that scattering, but W was 4 times as high. Al was about 2 to 3.5 times as high as published even without it. TiN, HfN, TaC and NbC, which were checked for their high values, were 4 to 9 times as high as published lattice parts.", "The strongest bonds set the cubic forces' share, which says little of a loosely held atom.", "The carriers' medians are weighted by the heat that each mode carries, and that of the free path needn't be the product of the other two. These medians follow whichever modes still carry the heat, so more scattering can raise them.", "Branches are counted from the lowest at each wavevector.", "The phonons' mesh has 9,261 wavevectors, and a listed mode's share of the heat is that of all its equivalent wavevectors together. The modes nearest Γ also stand for the longer waves that the mesh misses, so their shares, and those of the lowest frequencies, depend on the mesh. The four-phonon rates are sampled at random, so the lifetime and share of a mode that is scattered mostly that way can be far off.", "Tunnelling between branches is in the conductivity, and is left out of the shares of the heat and of the medians. Tunnelling isn't calculated again for any figure in grains, with one isotope or without four-phonon scattering.", "The grains' walls are taken to scatter every phonon.", "The heat capacity and the diffusivity too are the vibrations' alone.", "The supercells' electrons are smeared by 0.2 eV, which weakens any anomaly that comes from the Fermi surface.", "Wavevectors q are in the reciprocal axes of the conventional cell.", "The remaining notes are on the crystal's structure and ground state.", "r²SCAN puts the magnetic metals Cr, Fe and Co too low in energy beside many of their compounds, so one that has been made can seem unstable, most of all where that element is among its competing phases."], "structure": {"cell": {"a": 2.727}, "sites": [["Fe", "1a", 0, 0, 0], ["Si", "1b", 0.5, 0.5, 0.5]], "relaxed_in": "r²SCAN", "starting_structure": "a calculated one from the Materials Cloud three-dimensional crystals database, as copied in the data set Massive Atomic Diversity"}, "values": {"conductivity_W_per_m_K": 19, "isotopically_pure_conductivity_W_per_m_K": 20, "conductivity_in_100_nm_grains_W_per_m_K": 16, "lattice_thermal_diffusivity_mm2_per_s": 5.0, "isochoric_heat_capacity_MJ_per_m3_K": 3.89, "heat_carriers": {"median_free_path_nm": 11, "median_speed_km_per_s": 3.8, "median_lifetime_ps": 2.8, "percent_of_heat_capacity_that_carries_half_the_heat": 9.6}, "frequency_below_which_heat_is_carried_cm-1": {"50%": 233, "90%": 320}, "percent_of_heat_by_frequency_cm-1": {"0 to 50": 8, "50 to 100": 5, "100 to 150": 9, "150 to 200": 14, "200 to 250": 24, "250 to 300": 25, "300 to 350": 9, "350 to 400": 4, "over 400": 3}, "percent_of_heat_by_branch": {"1": 19, "2": 32, "3": 38, "4": 4, "5": 4, "6": 3}, "modes_that_carry_the_most_heat": [{"branch": 3, "at": "q = (1/21, 0, 0)", "equivalent_wavevectors": 6, "frequency_cm-1": 50, "speed_km_per_s": 8.5, "lifetime_ps": 49, "percent_of_heat": 4.3}, {"branch": 2, "at": "q = (1/21, 1/21, 0)", "equivalent_wavevectors": 12, "frequency_cm-1": 40, "speed_km_per_s": 4.9, "lifetime_ps": 29, "percent_of_heat": 1.5}, {"branch": 3, "at": "q = (1/21, 1/21, 0)", "equivalent_wavevectors": 12, "frequency_cm-1": 67, "speed_km_per_s": 7.9, "lifetime_ps": 7.9, "percent_of_heat": 1.1}, {"branch": 3, "at": "q = (5/21, 2/21, 1/21)", "equivalent_wavevectors": 48, "frequency_cm-1": 238, "speed_km_per_s": 6.0, "lifetime_ps": 3.6, "percent_of_heat": 0.9}, {"branch": 3, "at": "q = (4/21, 2/21, 1/21)", "equivalent_wavevectors": 48, "frequency_cm-1": 203, "speed_km_per_s": 6.6, "lifetime_ps": 2.7, "percent_of_heat": 0.8}, {"branch": 3, "at": "q = (2/21, 1/21, 0)", "equivalent_wavevectors": 24, "frequency_cm-1": 106, "speed_km_per_s": 7.8, "lifetime_ps": 3.5, "percent_of_heat": 0.7}, {"branch": 3, "at": "q = (1/7, 2/21, 1/21)", "equivalent_wavevectors": 48, "frequency_cm-1": 168, "speed_km_per_s": 6.9, "lifetime_ps": 2.1, "percent_of_heat": 0.7}, {"branch": 3, "at": "q = (4/21, 1/7, 1/21)", "equivalent_wavevectors": 48, "frequency_cm-1": 220, "speed_km_per_s": 6.2, "lifetime_ps": 2.6, "percent_of_heat": 0.7}], "heat_capacity_weighted_anharmonic_linewidth_percent_of_frequency": 1.3, "cubic_forces_at_classical_thermal_displacements_percent_of_harmonic": 19, "four_phonon_percent_of_heat_carrying_phonons_scattering": 15, "tunnelling_percent_of_conductivity": 1}, "ground_state": {"method": "r²SCAN", "program": "dft", "energy_above_hull_meV_per_atom": 7, "magnetic_order": "none"}, "notes_on_the_results": {"notes": ["The conductivity would be 28% higher without four-phonon scattering, and 6% lower in the relaxation-time approximation.", "Our own correction for the longest sound waves, which phono3py's mesh samples poorly, gives 4% of the conductivity.", "A separate calculation of its harmonic spectrum, by frozen waves, found no imaginary mode at its own wavevectors.", "The remaining notes are on the crystal's structure and ground state.", "The crystal lies 7 meV per atom above another structure of this formula, one from the Materials Project in space group P2_13."]}, "run_times": {"this_property": ["Drawing of randomly displaced supercells: 1 s on 4 vCPUs (AMD EPYC).", "r²SCAN single point, 68 runs: from 7 s (24 atoms, 72 k-points) to 48 s (30 atoms, 180 k-points) on 16 vCPUs, summing to 15 min.", "r²SCAN single point, 8 runs: from 15 s (18 atoms, 4×4×4 k-mesh) to 23 s (20 atoms, 4×4×4 k-mesh) on 4 vCPUs (AMD EPYC), summing to 2.6 min.", "phono3py and FourPhonon, phonon Boltzmann transport with three-phonon scattering and randomly sampled four-phonon processes, after a fit of force constants to given forces (2 atoms, 9,261 three-phonon q-points): 2.9 min on 16 vCPUs (AMD EPYC).", "Together these used 5.0 vCPU-hours."]}}